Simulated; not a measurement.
{"formula": "C15H16N2O4", "space_group": "P-1", "property": "orbital make-up of the electronic states", "method": {"name": "r²SCAN+rVV10, with Löwdin's projections of the states", "program": "our DFT code", "known_error": "In our tests on 61 crystals, our DFT code and VASP agreed within 0.05 eV on a centre and 1 point on a share nine times in ten, but another choice of orbitals often changes a share by 10 to 60% of itself, and typically moves a centre by 0.1 eV, or by 0.3 for an early metal's d and 0.7 for a metal's p."}, "notes": ["Our DFT code projects the states on free atoms' orbitals, made orthogonal by Löwdin's method, and our own script averages over energy, so counts and shares are approximate.", "A shell's centre is the mean energy of the middle 80% of its filled states, over all its element's atoms, and its marks are the means around their 10% and 90% points. Its count includes its share of the bonds, so a formally empty shell has one too.", "What a shell has below the lowest energy that is counted, as in the 2s bands of N, O and F, is left out, so its count can be short.", "Energies are from the valence-band top, and states are counted down to −12 eV. A shell may have gaps between its marks, so its centre is a mean and needn't be a level. Weight in a distant band can pull a mark far out, and the centre too.", "The shares of the highest filled and the lowest empty state are means over any states that are degenerate with them. Those within 0.3 eV can differ, since a flatter band nearby can outweigh that state.", "The rest of the states lies in shells that aren't named, such as most elements' outer s, or in no orbital, as between the atoms.", "The remaining notes are on the crystal's structure and ground state.", "In a crystal of molecules, the gap in r²SCAN+rVV10 was typically 35 to 45% narrower than by G₀W₀ in our tests."], "values": {"filled_shells": {"C 2p": {"electrons_per_atom": 2.7, "centre_eV": -4.74, "lower_mark_eV": -9.4, "upper_mark_eV": -0.9}, "H 1s": {"electrons_per_atom": 0.6, "centre_eV": -5.82, "lower_mark_eV": -9.9, "upper_mark_eV": -2.4}, "O 2p": {"electrons_per_atom": 4.7, "centre_eV": -3.49, "lower_mark_eV": -7.9, "upper_mark_eV": -0.8}, "N 2p": {"electrons_per_atom": 3.8, "centre_eV": -5.05, "lower_mark_eV": -10.0, "upper_mark_eV": -1.3}}, "shares_within_0.3_eV_of_the_valence_band_top_percent": {"C 2p": 81, "O 2p": 15, "H 1s": 3, "N 2p": 1, "the rest": 1}, "shares_within_0.3_eV_of_the_conduction_band_bottom_percent": {"C 2p": 62, "N 2p": 27, "O 2p": 7, "the rest": 4}, "shares_of_the_highest_filled_state_percent": {"C 2p": 75, "O 2p": 22, "H 1s": 2, "the rest": 1}, "shares_of_the_lowest_empty_state_percent": {"C 2p": 61, "N 2p": 28, "O 2p": 6, "the rest": 4}}, "structure": {"cell": {"a": 5.237, "b": 10.982, "c": 11.508, "alpha": 79.2, "beta": 81.87, "gamma": 80.09}, "sites": [["C", "2i", 0.023, 0.4695, 0.1792], ["C", "2i", 0.0564, 0.4183, 0.307], ["C", "2i", 0.0804, 0.7162, 0.5147], ["C", "2i", 0.0906, 0.0736, 0.1869], ["C", "2i", 0.1093, 0.6644, 0.6321], ["C", "2i", 0.1051, 0.011, 0.303], ["C", "2i", 0.2455, 0.4471, 0.3669], ["C", "2i", 0.2346, 0.2284, 0.011], ["C", "2i", 0.2615, 0.3903, 0.4844], ["C", "2i", 0.2564, 0.1609, 0.136], ["C", "2i", 0.2872, 0.0343, 0.37], ["C", "2i", 0.3762, 0.2292, 0.794], ["C", "2i", 0.424, 0.1635, 0.9188], ["C", "2i", 0.4406, 0.1827, 0.2034], ["C", "2i", 0.4557, 0.1197, 0.3194], ["H", "2i", 0.0282, 0.0551, 0.6591], ["H", "2i", 0.0519, 0.9444, 0.8652], ["H", "2i", 0.0359, 0.2337, 0.9901], ["H", "2i", 0.127, 0.2607, 0.677], ["H", "2i", 0.2084, 0.7793, 0.463], ["H", "2i", 0.2099, 0.5422, 0.0225], ["H", "2i", 0.217, 0.812, 0.1363], ["H", "2i", 0.2563, 0.6878, 0.6778], ["H", "2i", 0.2792, 0.3237, 0.0013], ["H", "2i", 0.2962, 0.9874, 0.4614], ["H", "2i", 0.3744, 0.5142, 0.3252], ["H", "2i", 0.3963, 0.5127, 0.1426], ["H", "2i", 0.405, 0.4081, 0.536], ["H", "2i", 0.3849, 0.0667, 0.9264], ["H", "2i", 0.4001, 0.8628, 0.6293], ["H", "2i", 0.4275, 0.7505, 0.8358], ["O", "2i", 0.1437, 0.2231, 0.7668], ["O", "2i", 0.184, 0.5356, 0.8598], ["O", "2i", 0.318, 0.836, 0.0603], ["O", "2i", 0.4587, 0.7182, 0.2733], ["N", "2i", 0.1026, 0.3104, 0.5425], ["N", "2i", 0.223, 0.5167, 0.1117]], "relaxed_in": "r²SCAN+rVV10", "starting_structure": "a measured one from the Crystallography Open Database"}, "ground_state": {"method": "r²SCAN+rVV10", "program": "our DFT code", "energy_above_hull_meV_per_atom": 169, "magnetic_order": "none"}, "notes_on_the_results": {"notes": ["The remaining notes are on the crystal's structure and ground state.", "Its volume ends 6% smaller than in the measured structure from which it began. The calculation leaves out thermal and zero-point expansion."]}, "run_times": {"this_property": ["Our DFT code, r²SCAN+rVV10 single point with density of states (74 atoms, 45 k-points, 330-point k-mesh for the density of states): 6.7 min on 16 vCPUs (Intel Xeon)."]}}